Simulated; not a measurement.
{"formula": "La14Ru3Pt6", "space_group": "P3m1", "property": "relaxed structure and formation energy", "method": {"name": "r²SCAN", "program": "our DFT code", "known_error": "On alloys and other crystals with few anions or none in our tests, it missed measured formation enthalpies by 0.05 eV per atom and volumes by 1.5% on average. Its competing phases and elements may have used any of our builds. Put on one zero, their energies agreed within 0.13 meV per atom in nine of ten, but about one magnetic run in fifty ended in another state."}, "notes": ["A learned potential took the relaxation's first steps, and DFT finished it. No distortion of lower symmetry was looked for, except any that an order of spins or orbitals brings, so the crystal may be unstable against one.", "The values with spin–orbit coupling rest on a further run, with no atom moved. All the others leave it out. In our tests on six compounds, our DFT code and VASP differed by 0.01 eV per atom on average in the coupling's effect on the formation energy.", "The hull is built from a list of measured and predicted phases of these elements, in the same method. Most of those were relaxed by a learned potential and then loosely by DFT, which in a few left the potential's cell as it was.", "In our tests the cohesive energies of 22 transition metals missed by 0.4 eV per atom on average, and a compound carries its elements' errors in proportion.", "The states at the Fermi level are averaged over about 0.1 eV.", "A label such as La1 counts that element's sites, in the structure's order.", "The formation energy is relative to double hcp La, hcp Ru and fcc Pt.", "Our list of phases has no other structure of this formula, so none was compared."], "structure": {"cell": {"a": 10.243, "c": 7.255}, "sites": [["La", "1a", 0, 0, 0], ["La", "1b", "1/3", "2/3", 0.489], ["La", "3d", 0.1232, 0.8768, 0.4203], ["La", "3d", 0.2091, 0.7909, 0.9131], ["La", "3d", 0.5344, 0.4656, 0.2527], ["La", "3d", 0.7939, 0.2061, 0.7709], ["Ru", "1a", 0, 0, 0.6266], ["Ru", "1b", "1/3", "2/3", 0.1277], ["Ru", "1c", "2/3", "1/3", 0.0282], ["Pt", "3d", 0.4808, 0.5192, 0.6499], ["Pt", "3d", 0.8517, 0.1483, 0.1561]], "relaxed_in": "r²SCAN", "before_relaxation": {"source": "a calculated one from the Alexandria database", "space_group": "P3m1", "cell": {"a": 10.259, "c": 7.262}, "sites": [["La", "1a", 0, 0, 0], ["La", "1b", "1/3", "2/3", 0.4883], ["La", "3d", 0.124, 0.876, 0.4167], ["La", "3d", 0.2081, 0.7919, 0.9085], ["La", "3d", 0.5327, 0.4673, 0.2461], ["La", "3d", 0.7941, 0.2059, 0.7663], ["Ru", "1a", 0, 0, 0.6291], ["Ru", "1b", "1/3", "2/3", 0.1265], ["Ru", "1c", "2/3", "1/3", 0.0189], ["Pt", "3d", 0.4811, 0.5189, 0.6491], ["Pt", "3d", 0.8509, 0.1491, 0.1563]]}}, "values": {"formation_energy_eV_per_atom": -0.791, "energy_above_hull_meV_per_atom": 20, "cohesive_energy_eV_per_atom": 5.49, "band_gap_eV": 0.0, "states_at_fermi_level_per_eV_per_atom": 0.89, "unenhanced_sommerfeld_coefficient_mJ_per_K2_per_mol_of_atoms": 2.11, "density_g_per_cm3": 8.61, "volume_Å3_per_atom": 28.66, "magnetic_order": "none", "formation_energy_with_spin_orbit_eV_per_atom": -0.775, "band_gap_with_spin_orbit_eV": 0.0, "states_at_fermi_level_with_spin_orbit_per_eV_per_atom": 0.88, "dimensions_of_bonding": 3, "is_polar": true, "nearest_neighbours_Å": {"La–Ru": 2.62, "La–Pt": 2.86}, "neighbours": {"La1 and La2": "1 Ru at 2.62 to 2.71 Å, 3 Pt at 2.86 Å and 9 La at 3.75 to 4.02 Å", "La3": "1 Ru at 2.65 Å, 4 Pt (2 at 3.10 and 2 at 3.71 Å) and 10 La at 3.75 to 4.08 Å", "La4": "1 Ru at 2.70 Å, 2 Pt at 3.10 Å and 10 La at 3.76 to 3.98 Å [2 more Pt at 3.75 Å]", "La5": "2 Ru at 2.86 and 3.68 Å, 3 Pt (2 at 3.01 and 1 at 3.03 Å) and 9 La at 3.85 to 4.19 Å", "La6": "2 Ru at 2.93 and 3.80 Å, 3 Pt (1 at 2.98 and 2 at 3.05 Å) and 9 La at 3.83 to 4.19 Å", "Ru1": "7 La (3 at 2.65, 1 at 2.71 and 3 at 3.80 Å)", "Ru2": "7 La (1 at 2.62, 3 at 2.70 and 3 at 3.68 Å)", "Ru3": "6 La (3 at 2.86 and 3 at 2.93 Å) [octahedron, angles 84 to 93°]", "Pt1": "8 La (6 at 2.86 to 3.10 and 2 at 3.71 Å)", "Pt2": "6 La at 2.86 to 3.10 Å"}, "shortest_distances_of_other_pairs_Å": {"Ru–Pt": 3.41}, "lowest_mixture_of_other_formulas": [{"formula": "La5RuPt2", "space_group": "Pnma", "share_of_atoms": 0.696, "formation_energy_eV_per_atom": -0.788, "structure_is_by_analogy": true}, {"formula": "LaPt", "space_group": "Cmcm", "share_of_atoms": 0.174, "formation_energy_eV_per_atom": -1.273, "structure_is_from": "the Materials Project"}, {"formula": "La2Ru", "space_group": "Pnma", "share_of_atoms": 0.13, "formation_energy_eV_per_atom": -0.319, "structure_is_from": "OQMD"}], "energy_above_that_mixture_meV_per_atom": 20}, "notes_on_the_results": {"notes": ["No lower state came from starting with parallel or opposed spins."]}, "run_times": {"relaxation_and_ground_state": ["The learned potential PET-MAD, first guess at the structure, which DFT may not use (23 atoms): 11 s on 4 vCPUs (AMD EPYC).", "Our DFT code, r²SCAN single point, 3 runs (23 atoms): from 32 s (60 k-points, light settings) to 2.0 min (18 k-points, spin-polarised) on 4 vCPUs (Intel Xeon), summing to 3.1 min.", "Our DFT code, r²SCAN single point, 25 runs: from 30 s (23 atoms, 60 k-points, spin-polarised, light settings) to 1.7 min (46 atoms, 36 k-points, spin-polarised, light settings) on 16 vCPUs (Intel Xeon), summing to 21 min.", "Our DFT code, r²SCAN relaxation (23 atoms, 80 k-points, 6 steps): 71 s on 16 vCPUs (Intel Xeon).", "Our DFT code, r²SCAN single point with band energies (23 atoms, 72 k-points, bands at 68 k-points): 44 s on 16 vCPUs (AMD EPYC).", "Our DFT code, r²SCAN single point with density of states (23 atoms, 36 k-points, 288-point k-mesh for the density of states): 59 s on 16 vCPUs (Intel Xeon).", "Our DFT code, r²SCAN+SOC single point with density of states (23 atoms, 36 k-points, 288-point k-mesh for the density of states): 5.7 min on 16 vCPUs (Intel Xeon).", "Together these used 8.2 vCPU-hours."]}}